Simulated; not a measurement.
{"formula": "K2MgZn3F12", "space_group": "R-3m", "property": "plasma frequency and Fermi velocity", "method": {"name": "r²SCAN", "program": "The DFT code and BoltzTraP2 26.3.1", "known_error": "In our tests on 28 metals, its plasma frequencies missed the measured ones by 13% in the median and were mostly too high, most of all in the magnets Fe and FeSn, at 1.7 and 2.6 times the measured."}, "notes": ["BoltzTraP2 interpolated the bands from 231 irreducible k-points. The sums over the Fermi surface are at 300 K, without spin–orbit coupling. The plasma frequency is Drude's, unscreened. All electrons are taken to have one mean free path λ, which isn't calculated. Correlations that make electrons heavier are left out.", "These are the figures of the magnetic order that is given, and can change much with that order.", "The remaining notes are on the crystal's structure and ground state.", "Without a U, r²SCAN can turn an insulating oxide or halide with moments into a metal.", "r²SCAN can give a metal moments that are too large, or that the real one lacks, and can choose the wrong order."], "caution": "The crystal's structure or ground state is in some doubt; see the notes after the results.", "values": {"plasma_frequency_eV": 1.25, "rms_fermi_velocity_1e5_m_per_s": 1.8, "resistivity_times_mean_free_path_1e-16_ohm_m2": 61.3, "lowest_plasma_frequency_eV": 0.81, "highest_plasma_frequency_eV": 1.42, "resistivity_times_mean_free_path_along_best_axis_1e-16_ohm_m2": 48.8, "resistivity_times_mean_free_path_along_worst_axis_1e-16_ohm_m2": 125, "spin_polarisation_of_current_percent": -100}, "structure": {"cell": {"a": 7.302, "c": 17.326}, "sites": [["K", "6c", 0, 0, 0.3418], ["Mg", "3a", 0, 0, 0], ["Zn", "9d", 0.5, 0, 0.5], ["F", "18h", 0.1271, 0.8729, 0.192], ["F", "18h", 0.1326, 0.8674, 0.9408]], "relaxed_in": "r²SCAN", "starting_structure": "a calculated one from the Alexandria database"}, "ground_state": {"method": "r²SCAN", "program": "dft", "energy_above_hull_meV_per_atom": 47, "magnetic_order": "ferromagnetic"}, "notes_on_the_results": {"notes": ["The plasma frequency is 1.42 eV in the ab plane and 0.81 along c, with a root mean square of 1.25.", "The resistivity times λ is 48.8 × 10⁻¹⁶ Ω m² in the ab plane and 125 along c, with a harmonic mean of 61.3.", "The mean plasma frequency is 0.01 eV for the majority spin and 1.25 eV for the minority spin, which add in squares. In these sums the two spins have 0.00 and 0.27 states per eV and atom. With one relaxation time, the current's spin polarisation is 100%, in favour of the minority spin.", "The remaining notes are on the crystal's structure and ground state.", "The crystal's relaxation moved far from the starting structure.", "The ground state's Fermi level lies about 0.5 eV below a gap of about 5.6 eV, with 2 holes between them for every 18 atoms."]}, "run_times": {"this_property": ["r²SCAN single point with band energies, 5 runs (18 atoms, 400 k-points, spin-polarised): from 11 s (bands at 85 k-points) to 52 s (bands at 231 k-points) on 16 vCPUs, summing to 2.6 min.", "BoltzTraP2, band interpolation and Boltzmann transport, 3 runs (18 atoms, 8 bands): from 2 s (44 irreducible k-points) to 3 s (231 irreducible k-points) on 4 vCPUs (AMD EPYC), summing to 7 s.", "Together these used 42 vCPU-minutes."]}}